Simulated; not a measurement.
{"formula": "KNaPb2Br6", "space_group": "R3", "property": "orbital make-up of the electronic states", "method": {"name": "r²SCAN+rVV10, with Löwdin's projections of the states", "program": "our DFT code", "known_error": "In our tests on 61 crystals, our DFT code and VASP agreed within 0.05 eV on a centre and 1 point on a share nine times in ten, but another choice of orbitals often changes a share by 10 to 60% of itself, and typically moves a centre by 0.1 eV, or by 0.3 for an early metal's d and 0.7 for a metal's p."}, "notes": ["Our DFT code projects the states on free atoms' orbitals, made orthogonal by Löwdin's method, and our own script averages over energy, so counts and shares are approximate.", "A shell's centre is the mean energy of the middle 80% of its filled states, over all its element's atoms, and its marks are the means around their 10% and 90% points. Its count includes its share of the bonds, so a formally empty shell has one too.", "Energies are from the valence-band top, and states are counted down to −17 eV. A shell may have gaps between its marks, so its centre is a mean and needn't be a level. Weight in a distant band can pull a mark far out, and the centre too.", "The shares of the highest filled and the lowest empty state are means over any states that are degenerate with them. Those within 0.3 eV can differ, since a flatter band nearby can outweigh that state.", "The rest of the states lies in shells that aren't named, such as most elements' outer s, or in no orbital, as between the atoms. Most metals' empty p shells aren't projected on, so their neighbours' counts and shares take in part of that weight.", "These states are calculated without spin–orbit coupling, which would split Br 4p and Pb 6p.", "The remaining notes are on the crystal's structure and ground state.", "Without spin–orbit coupling, the gap in r²SCAN+rVV10 of a halide of Tl or Pb is typically about 10% too narrow.", "With spin–orbit coupling a gap in r²SCAN+rVV10 is usually too narrow, so it needn't be nearer the real one than the gap without."], "structure": {"cell": {"a": 7.727, "c": 20.344}, "sites": [["K", "3a", 0, 0, 0], ["Na", "3a", 0, 0, 0.4893], ["Pb", "3a", 0, 0, 0.2902], ["Pb", "3a", 0, 0, 0.7974], ["Br", "9b", -0.0048, 0.3108, 0.8886], ["Br", "9b", 0.0274, 0.6336, 0.057]], "relaxed_in": "r²SCAN+rVV10", "starting_structure": "a calculated one from the Alexandria database"}, "values": {"filled_shells": {"K 3p": {"electrons_per_atom": 6.0, "centre_eV": -12.49, "lower_mark_eV": -12.6, "upper_mark_eV": -12.5}, "Pb 6s": {"electrons_per_atom": 2.0, "centre_eV": -6.71, "lower_mark_eV": -8.1, "upper_mark_eV": -0.9}, "Pb 6p": {"electrons_per_atom": 1.4, "centre_eV": null, "lower_mark_eV": null, "upper_mark_eV": -1.9}, "Br 4p": {"electrons_per_atom": 5.5, "centre_eV": -1.84, "lower_mark_eV": -3.0, "upper_mark_eV": -1.0}}, "shares_within_0.3_eV_of_the_valence_band_top_percent": {"Br 4p": 74, "Pb 6s": 23, "Pb 6p": 2, "the rest": 1}, "shares_within_0.3_eV_of_the_conduction_band_bottom_percent": {"Pb 6p": 78, "Br 4p": 9, "the rest": 12}, "shares_of_the_highest_filled_state_percent": {"Br 4p": 74, "Pb 6s": 24, "Pb 6p": 1, "the rest": 1}, "shares_of_the_lowest_empty_state_percent": {"Pb 6p": 80, "Br 4p": 7, "the rest": 13}}, "ground_state": {"method": "r²SCAN+rVV10", "program": "our DFT code", "energy_above_hull_meV_per_atom": 51, "magnetic_order": "none"}, "notes_on_the_results": {"notes": ["Part of Pb 6p lies far down, among the s bands, which pull its lower mark down to −14.1 eV, and can pull its centre too, which comes out at −3.98 eV, so neither is given as a value.", "The highest energy at which K 3p holds most of the states is −12.45 eV, and the next band begins 4.45 eV above that."]}, "run_times": {"this_property": ["Our DFT code, r²SCAN+rVV10 single point with density of states (10 atoms, 4×4×4 k-mesh, 9×9×9 k-mesh for the density of states): 55 s on 16 vCPUs (Intel Xeon)."]}}